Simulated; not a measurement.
{"reaction": "Si(NEt2)4 → SiH(NEt2)3 + EtN=CHMe", "what": "β-Hydride elimination from NEt2 in tetrakis(diethylamino)silane, in the gas", "ligands": {"NEt2": "diethylamido"}, "about": "Each species is calculated as one uncharged molecule in vacuum, in its lowest form found, whatever its form in a real solid, liquid or vapour. Molecules are chosen to fill series, and some have never been made.", "series": ["β-Hydride elimination from NEt2 in M(NEt2)4, in the gas", "β-Hydride elimination from X in SiX4, in the gas", "β-Hydride elimination from NEt2 in Si(NEt2)Z3, in the gas"], "method": {"program": "The DFT code, in Gaussian basis sets, with all electrons and scalar relativity (X2C).", "structures": "Shapes, conformers and spins were searched with the learned potential OrbMol-v2. The lowest few of each spin were then relaxed in PBE0-D3(BJ), which also gave the harmonic vibrations. That used x2c-TZVPPall on C and H, and the energies' basis on other atoms.", "energies": "Single points on those structures, each with a search for lower electronic states, in x2c-TZVPPall (quadruple zeta from K on) with added diffuse functions, and with no counterpoise correction. Open shells are unrestricted, and so is a singlet where that lowers it. Each species has the spin that is lowest in ωB97M-V, which is the main method. ωB97M(2) is a double hybrid.", "thermal_terms": "An ideal gas at 1 bar, of rigid rotors with PBE0-D3(BJ)'s unscaled harmonic vibrations. The entropy of modes under about 100 cm⁻¹ is damped by Grimme's formula. Only one conformer counts, so entropies and free energies of floppy molecules are rough. All the methods share these terms, and the spin–orbit shift.", "charges_and_bond_orders": "Intrinsic charges and spin populations come from the DFT code's own form of intrinsic atomic orbitals, and bond orders are Wiberg–Mayer indices in similar orbitals.", "spin_orbit_coupling": "Only degenerate radicals' first-order lowering is counted, from their PBE0 orbitals, or for a free atom from the DFT code's built-in PBE atom."}, "check_against_measurements": "This kind of step is unchecked, as the check had no such case. On 16 measured enthalpies of reductive elimination (of H2, CH4, SiH4 or a halogen, mostly from groups 13 and 14), ωB97M-V is off by a mean of 11 kJ/mol (3.7%), and passes the marks that were set beforehand.", "check_of_the_search": "Of 139 random reactions that were searched again, with 2.5 times the effort and other random starts, 0 of 263 species and 2 of 32 saddles came out over 4 kJ/mol lower. The largest fall in a barrier was 41 kJ/mol (13%). The reaction enthalpies moved by a mean of 0.1 kJ/mol (0.04%). That leaves out 1 whose repeat hadn't ended.", "products_less_reactants": {"enthalpy_at_298_K_kJ_per_mol": {"ωB97M-V": 153.2, "PBE0-D3(BJ)": 147.2, "r²SCAN-D4": 142.7, "ωB97M(2)": 146.5}, "agreement": "The 4 values agree on its sign. They span 11 kJ/mol, or 7% of ωB97M-V's.", "its_parts_kJ_per_mol": {"ωB97M-V electronic energy": 169.6, "spin–orbit shift": 0.0, "PBE0-D3(BJ) zero-point energy": -19.6, "heating to 298 K": 3.3}, "PBE0-D3(BJ)_entropy_at_298_K_J_per_mol_K": 241, "ωB97M-V_Gibbs_energy_at_1_bar_kJ_per_mol": {"298 K": 81, "500 K": 34, "700 K": -11}, "D3(BJ)_dispersion's_part_of_PBE0's_value_kJ_per_mol": 45.7}, "barrier": {"path": "One step, in the reactant's spin, in which a hydrogen moves from the ligand's β carbon to the centre, through a four-membered ring. No other mechanism was searched, and one may be faster.", "search": "It's the lowest found in 48 tries with the learned potential OrbMol-v2, refined in PBE0-D3(BJ). Only the potential's own saddle, which lies close by, was followed downhill to both sides.", "check_against_measurements": "This reaction counts as unchecked, as the check had too few cases like it. A check on 9 measured activation energies (of β-hydride elimination from alkyls of B, Al and Ga, and of the decay of SiH4, Si2H6 and GeH4) missed its marks, as only 5 gave a saddle in PBE0. With ωB97M-V added for such saddles, 9 of the same cases give one, and ωB97M-V is off by a mean of 10 kJ/mol (6.3%), and most on Si2H6, whose saddle lies under its products. Its changes between like molecules are 83% off, and too few are clear for a verdict.", "from_the_separate_reactants_to_the_saddle_without_tunnelling": {"enthalpy_at_298_K_kJ_per_mol": {"ωB97M-V": 328.9, "PBE0-D3(BJ)": 316.1, "r²SCAN-D4": 307.2, "ωB97M(2)": 327.8}, "agreement": "The 4 values agree on its sign. They span 22 kJ/mol, or 7% of ωB97M-V's.", "its_parts_kJ_per_mol": {"ωB97M-V electronic energy": 343.9, "spin–orbit shift": 0.0, "PBE0-D3(BJ) zero-point energy": -13.6, "heating to 298 K": -1.5}, "PBE0-D3(BJ)_entropy_at_298_K_J_per_mol_K": 1, "ωB97M-V_Gibbs_energy_at_1_bar_kJ_per_mol": {"298 K": 329, "500 K": 328, "700 K": 328}, "D3(BJ)_dispersion's_part_of_PBE0's_value_kJ_per_mol": 1.8}, "saddle_in_PBE0-D3(BJ)": {"imaginary_wavenumber_cm⁻¹": 558, "breaking": [{"bond": "C–H", "length_Å": 1.427, "order": 0.39}, {"bond": "Si–N", "length_Å": 2.281, "order": 0.25}], "forming": [{"bond": "Si–H", "length_Å": 1.635, "order": 0.37}], "moving_hydrogen's_intrinsic_charge_e": -0.09, "centre's_intrinsic_charge_e": 1.4, "atoms_Å": "Si 0.000 0.000 0.000; C -2.844 0.031 1.386; C -2.228 -0.781 0.283; N -1.348 -1.752 0.564; C -1.409 -2.844 -0.388; C -2.549 -3.802 -0.077; H -3.578 -0.604 1.887; H -3.351 0.915 0.995; H -2.093 0.328 2.114; H -2.921 -0.935 -0.558; H -1.559 0.270 -0.412; H -0.469 -3.397 -0.361; H -1.522 -2.483 -1.425; H -2.439 -4.203 0.933; H -3.515 -3.295 -0.129; H -2.571 -4.636 -0.783; C 1.801 2.595 -2.471; C 1.607 2.018 -1.078; N 0.269 1.539 -0.795; C -0.760 2.562 -0.815; C -1.577 2.609 -2.099; H 1.515 1.875 -3.239; H 2.849 2.864 -2.625; H 1.207 3.499 -2.618; H 1.902 2.787 -0.344; H 2.294 1.181 -0.937; H -1.449 2.418 0.025; H -0.293 3.539 -0.640; H -2.331 3.399 -2.054; H -2.089 1.657 -2.254; H -0.944 2.788 -2.968; C 3.140 -1.699 0.078; C 1.733 -2.121 -0.316; N 0.961 -1.060 -0.938; C 0.854 -1.112 -2.382; C 2.182 -1.058 -3.120; H 3.717 -1.363 -0.784; H 3.098 -0.877 0.795; H 3.674 -2.530 0.546; H 1.777 -2.976 -1.001; H 1.212 -2.478 0.574; H 0.233 -0.271 -2.698; H 0.325 -2.027 -2.686; H 2.741 -0.156 -2.870; H 2.008 -1.065 -4.198; H 2.808 -1.921 -2.885; C 2.275 1.635 2.514; C 0.803 1.518 2.152; N 0.414 0.206 1.656; C 0.581 -0.869 2.626; C -0.018 -0.598 3.997; H 2.499 2.646 2.861; H 2.556 0.943 3.309; H 2.904 1.426 1.647; H 0.196 1.774 3.029; H 0.562 2.260 1.394; H 0.088 -1.745 2.211; H 1.647 -1.105 2.749; H 0.474 0.220 4.526; H -1.082 -0.368 3.928; H 0.088 -1.493 4.613"}}, "rates": {"method": "Transition-state theory for this one path, with no tunnelling or recrossing. It's capped where the step or its reverse would outrun the collisions of hard spheres 5 Å across. It's the forward rate alone, in the high-pressure limit, so a small molecule at a reactor's pressure can be far slower, and a surface far faster. The rates aren't checked against measurements, and an error of 10 kJ/mol changes one 8-fold at 300 °C. The methods share their entropies, whose error can be tenfold too, and isn't in the spread.", "200 °C": {"log10_of_the_rate_per_s": {"ωB97M-V": -23.3, "PBE0-D3(BJ)": -21.9, "r²SCAN-D4": -20.9, "ωB97M(2)": -23.1}, "spread_across_methods_in_powers_of_ten": 2.4, "in_ωB97M-V": {"set_by": "the saddle", "ΔH_kJ_per_mol": 328, "log10_of_the_prefactor_of_exp(−ΔH/RT)_per_s": 13.0}}, "300 °C": {"log10_of_the_rate_per_s": {"ωB97M-V": -16.8, "PBE0-D3(BJ)": -15.7, "r²SCAN-D4": -14.9, "ωB97M(2)": -16.7}, "spread_across_methods_in_powers_of_ten": 2.0, "in_ωB97M-V": {"set_by": "the saddle", "ΔH_kJ_per_mol": 328, "log10_of_the_prefactor_of_exp(−ΔH/RT)_per_s": 13.1}}, "400 °C": {"log10_of_the_rate_per_s": {"ωB97M-V": -12.3, "PBE0-D3(BJ)": -11.3, "r²SCAN-D4": -10.6, "ωB97M(2)": -12.2}, "spread_across_methods_in_powers_of_ten": 1.7, "in_ωB97M-V": {"set_by": "the saddle", "ΔH_kJ_per_mol": 328, "log10_of_the_prefactor_of_exp(−ΔH/RT)_per_s": 13.1}}}, "species": [{"species": "Si(NEt2)4", "name": "tetrakis(diethylamino)silane", "formula": "C16H40N4Si", "spin": "singlet", "starts_relaxed": {"by the learned potential": 56, "by DFT, until clearly higher": 2}, "in_PBE0-D3(BJ)": {"bonds_to_the_centre": [{"ligand": "NEt2", "count": 4, "distances_Å": {"Si–N": 1.724}, "bond_order": 0.81, "relaxed_force_constant_N_per_m": 409, "ligand's_intrinsic_charge_e": -0.37}], "angles_degrees": {"N–Si–N": [106, 111]}, "centre's_charge_e": {"intrinsic": 1.47, "Bader": 3.15}, "dipole_moment_D": 0.0, "highest_filled_level_eV": -5.8, "orbital_gap_eV": 5.64, "zero_point_energy_kJ_per_mol": 1474.0, "entropy_at_298_K_J_per_mol_K": 733, "strongest_harmonic_infrared_bands_[cm⁻¹,km/mol]": [[1063, 312], [1228, 273], [1242, 253], [2956, 282], [3123, 362]], "atoms_Å": "Si 0.000 0.000 0.000; C -3.391 -1.317 1.620; C -2.651 -0.248 0.832; N -1.559 -0.737 0.018; C -1.939 -1.630 -1.063; C -1.676 -3.101 -0.782; H -3.870 -2.043 0.960; H -4.174 -0.861 2.230; H -2.713 -1.860 2.282; H -3.382 0.287 0.204; H -2.246 0.491 1.526; H -1.414 -1.351 -1.982; H -3.004 -1.480 -1.281; H -0.611 -3.270 -0.620; H -2.207 -3.437 0.109; H -1.995 -3.720 -1.625; C 1.227 2.470 -2.873; C 1.219 2.081 -1.403; N 0.003 1.439 -0.950; C -1.192 2.264 -0.999; C -2.112 1.965 -2.172; H 1.063 1.601 -3.512; H 2.189 2.914 -3.139; H 0.453 3.205 -3.098; H 1.417 2.984 -0.804; H 2.048 1.398 -1.210; H -1.763 2.154 -0.071; H -0.888 3.318 -1.029; H -2.983 2.625 -2.162; H -2.465 0.934 -2.121; H -1.596 2.093 -3.125; C 3.158 -1.608 0.694; C 1.830 -2.047 0.098; N 1.176 -1.036 -0.717; C 1.294 -1.223 -2.148; C 2.710 -1.126 -2.691; H 3.866 -1.318 -0.083; H 3.012 -0.748 1.349; H 3.605 -2.413 1.283; H 1.979 -2.946 -0.513; H 1.168 -2.357 0.913; H 0.672 -0.469 -2.635; H 0.878 -2.201 -2.438; H 3.159 -0.160 -2.454; H 2.706 -1.244 -3.778; H 3.353 -1.906 -2.280; C 0.630 2.744 2.261; C 1.301 1.412 1.965; N 0.379 0.335 1.648; C 0.139 -0.610 2.719; C -0.547 -0.026 3.944; H 1.373 3.508 2.504; H 0.065 3.083 1.392; H -0.063 2.662 3.099; H 2.009 1.554 1.141; H 1.913 1.108 2.823; H -0.475 -1.419 2.318; H 1.087 -1.071 3.039; H 0.065 0.744 4.418; H -1.509 0.419 3.684; H -0.721 -0.809 4.686"}}, {"species": "SiH(NEt2)3", "name": "tris(diethylamino)silane", "formula": "C12H31N3Si", "spin": "singlet", "starts_relaxed": {"by the learned potential": 64, "by DFT, until clearly higher": 2}, "in_PBE0-D3(BJ)": {"bonds_to_the_centre": [{"ligand": "H", "count": 1, "distances_Å": {"Si–H": 1.491}, "bond_order": 0.85, "relaxed_force_constant_N_per_m": 270, "ligand's_intrinsic_charge_e": -0.19}, {"ligand": "NEt2", "count": 3, "distances_Å": {"Si–N": 1.722}, "bond_order": 0.85, "relaxed_force_constant_N_per_m": 417, "ligand's_intrinsic_charge_e": -0.35}], "angles_degrees": {"H–Si–N": [104, 105, 117], "N–Si–N": [106, 108, 118]}, "centre's_charge_e": {"intrinsic": 1.26, "Bader": 3.05}, "dipole_moment_D": 0.67, "highest_filled_level_eV": -5.8, "orbital_gap_eV": 5.58, "zero_point_energy_kJ_per_mol": 1126.4, "entropy_at_298_K_J_per_mol_K": 643, "strongest_harmonic_infrared_bands_[cm⁻¹,km/mol]": [[1058, 268], [1237, 278], [3047, 165], [3122, 234], [3128, 154]], "atoms_Å": "Si 0.000 0.000 0.000; H 0.461 1.071 0.929; C -0.364 -2.130 3.006; C -0.904 -2.066 1.585; N 0.058 -1.614 0.596; C 1.220 -2.463 0.420; C 0.892 -3.844 -0.127; H 0.441 -2.859 3.107; H -1.157 -2.421 3.698; H 0.021 -1.157 3.316; H -1.301 -3.049 1.303; H -1.750 -1.378 1.559; H 1.899 -1.957 -0.266; H 1.771 -2.574 1.363; H 1.810 -4.410 -0.298; H 0.355 -3.768 -1.075; H 0.275 -4.423 0.563; C -2.156 2.432 -1.579; C -2.106 1.732 -0.229; N -1.665 0.351 -0.273; C -2.529 -0.575 -0.978; C -3.928 -0.686 -0.395; H -2.480 3.469 -1.461; H -2.855 1.946 -2.263; H -1.171 2.432 -2.050; H -1.424 2.276 0.429; H -3.091 1.792 0.249; H -2.611 -0.315 -2.044; H -2.051 -1.557 -0.945; H -4.488 0.245 -0.494; H -3.890 -0.945 0.665; H -4.491 -1.462 -0.917; C 3.536 0.495 -1.206; C 2.149 1.093 -1.392; N 1.078 0.122 -1.333; C 0.915 -0.727 -2.495; C 0.320 -0.024 -3.706; H 3.753 -0.264 -1.960; H 4.304 1.268 -1.287; H 3.623 0.028 -0.223; H 2.113 1.639 -2.343; H 1.976 1.839 -0.613; H 0.266 -1.563 -2.217; H 1.875 -1.182 -2.773; H -0.670 0.369 -3.473; H 0.944 0.810 -4.034; H 0.228 -0.716 -4.546"}}, {"species": "EtN=CHMe", "name": "N-ethylethanimine", "formula": "C4H9N", "smiles": "CC=NCC", "spin": "singlet"}], "run_times": ["search over shapes, conformers and spins, with the learned potential OrbMol-v2, 3 runs (14 to 61 atoms): 39 to 724 s each on 4 vCPUs (AMD EPYC).", "PBE0-D3(BJ) relaxations and vibrations, in the DFT code (61 atoms): 655 s on 32 vCPUs (AMD EPYC).", "single points in four functionals, with PBE0's charges and bond orders, in the DFT code, 2 runs (61 atoms): 327 to 623 s each on 32 vCPUs (AMD EPYC, Intel Xeon).", "PBE0-D3(BJ) relaxations and vibrations, in the DFT code (47 atoms): 431 s on 16 vCPUs (AMD EPYC).", "single points in four functionals, with PBE0's charges and bond orders, in the DFT code (47 atoms): 377 s on 16 vCPUs (AMD EPYC).", "PBE0-D3(BJ) relaxations and vibrations, in the DFT code (14 atoms): 23 s on 4 vCPUs (AMD EPYC).", "single points in four functionals, with PBE0's charges and bond orders, in the DFT code (14 atoms): 47 s on 4 vCPUs (AMD EPYC).", "search for the saddle point, with the learned potential OrbMol-v2 (61 atoms): 4,021 s on 4 vCPUs (AMD EPYC).", "PBE0-D3(BJ) saddle search and vibrations, in the DFT code (61 atoms): 658 s on 32 vCPUs (AMD EPYC)."]}